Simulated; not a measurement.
{"formula": "C17H16N2", "space_group": "I4_1", "property": "refractive index and optical absorption", "method": {"name": "r²SCAN+rVV10 by independent particles, moved to HSE06's gap, without excitons, local fields, phonons or spin–orbit coupling", "program": "dft", "known_error": "In our tests on three crystals of molecules or rare-gas atoms the refractive index was 6 to 9% too high, partly because their relaxed cells are denser than the measured ones."}, "notes": ["Local fields, which are strong in a molecule or a molecular ion, would lower the index most along its bonds, and can halve the birefringence.", "The onsets rest on HSE06's gap, which is too narrow in such crystals, and leave out excitons, which lower a real edge and so take back much of that error, or reverse it. In our two tests, that gap lay 0.3 and 0.4 eV above the measured edge of absorption.", "Coordinates of k are in the reciprocal axes of the conventional cell.", "The remaining notes are on the crystal's structure and ground state.", "In a crystal of molecules, the gap in r²SCAN+rVV10 was typically 35 to 45% narrower than by G₀W₀ in our tests."], "structure": {"cell": {"a": 10.194, "c": 13.411}, "sites": [["C", "4a", 0, 0, 0], ["C", "8b", 0.0052, 0.6595, 0.4913], ["C", "8b", 0.0054, 0.1712, 0.6536], ["C", "8b", 0.0059, 0.5731, 0.404], ["C", "8b", 0.0119, 0.1235, 0.936], ["C", "8b", 0.08, 0.8547, 0.575], ["C", "8b", 0.0807, 0.366, 0.5703], ["C", "8b", 0.0853, 0.7707, 0.4938], ["C", "8b", 0.0863, 0.2808, 0.651], ["H", "8b", 0.009, 0.1056, 0.7171], ["H", "8b", 0.0195, 0.21, 0.9837], ["H", "8b", 0.075, 0.8665, 0.8893], ["H", "8b", 0.0503, 0.1462, 0.3173], ["H", "8b", 0.0997, 0.1181, 0.8896], ["H", "8b", 0.0585, 0.6412, 0.8264], ["H", "8b", 0.151, 0.7903, 0.432], ["H", "8b", 0.1539, 0.3007, 0.7117], ["N", "8b", 0.0109, 0.6154, 0.3137]], "relaxed_in": "r²SCAN+rVV10", "starting_structure": "a measured one from the Crystallography Open Database"}, "values": {"refractive_index_at_long_wavelengths": 1.73, "electronic_permittivity": 2.98, "refractive_index_at_589_nm": 1.77, "refractive_index_at_589_nm_by_polarisation": {"across c": 1.7, "along c": 1.91}, "birefringence_at_long_wavelengths": 0.181, "birefringence_at_589_nm": 0.214, "abbe_number": 21, "onset_of_direct_absorption_at_1_per_μm_eV": 4.25, "onset_above_band_gap_eV": 0.0, "onset_of_direct_absorption_at_10_per_μm_eV": 4.29, "direct_absorption_at_589_nm_per_μm": 0, "efficiency_of_an_ideal_solar_cell_0.5_μm_thick_by_direct_absorption_percent": 0.0}, "ground_state": {"method": "r²SCAN+rVV10", "program": "dft", "energy_above_hull_meV_per_atom": 173, "magnetic_order": "none"}, "notes_on_the_results": {"notes": ["Every transition is moved up by 0.84 eV, which makes the least direct gap 4.25 eV, as in HSE06. That is also its band gap.", "The transition across r²SCAN+rVV10's least direct gap, at the zone-boundary point k = (0, 0, 1), is weak: its Kane energy 2|p|²/m is 0.76 eV, as a mean over polarisations (0.00 across c and 2.3 along c). The first transition at that point whose mean Kane energy is 1 eV or more lies 1.22 eV higher. But absorption is strong just above that gap, so the transition across the least direct gap doesn't describe the edge.", "Some polarisation reaches 1 per μm at 4.25 eV, and at 4.36 eV all of them do, a spread of 0.11 eV. By axis, it is first reached at 4.36 eV across c and 4.25 eV along c.", "Up to 11 eV, the mean ε₂, smoothed by 0.1 eV, has 5 peaks, of which the lowest in energy and the most prominent are 2.5 at 4.4 eV, 5.3 at 5.6 eV, 4.0 at 6.5 eV and 0.97 at 7.9 eV.", "The remaining notes are on the crystal's structure and ground state.", "Its volume ends 11% smaller than in the measured structure from which it began. The calculation leaves out thermal and zero-point expansion."]}, "run_times": {"this_property": ["HSE06 single point with band energies (70 atoms, 2×2×2 k-mesh, bands at 1 k-point): 27 s on 16 vCPUs (Intel Xeon).", "r²SCAN+rVV10 single point with independent-particle optics (70 atoms, 3×3×3 k-mesh, 263 bands, k·p interpolation between the k-points): 47 s on 16 vCPUs (Intel Xeon).", "r²SCAN+rVV10 single point with independent-particle optics (70 atoms, 3×3×3 k-mesh, 1 k-point for the optics, 98 empty bands): 45 s on 16 vCPUs (Intel Xeon).", "Together these used 32 vCPU-minutes."]}}